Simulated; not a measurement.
{"formula": "Zn2Mo3O8", "space_group": "P6_3mc", "property": "lattice thermal conductivity", "of": {"temperature_K": 600}, "method": {"name": "the phonons' Boltzmann equation with three-phonon, four-phonon and isotope scattering, and wave-like tunnelling between branches, on forces from r²SCAN+U", "program": "The DFT code, phono3py 4.13 and FourPhonon 1.3, with our own scripts for the force constants", "known_error": "In our test of r²SCAN near 300 K on 44 crystals that are bonded in three dimensions, it lay typically 13% above single crystals' measured values and 50% above polycrystals', and one in ten was off by a factor of 2."}, "notes": ["The conductivity is a mean over directions, for the perfect lattice as it is at 0 K, whether or not that survives to this temperature.", "The force constants were fitted to the forces in 54 randomly displaced supercells, with Born charges found by perturbation theory with r²SCAN+U.", "The strongest bonds set the cubic forces' share, which says little of a loosely held atom.", "The carriers' medians are weighted by the heat that each mode carries, and that of the free path needn't be the product of the other two. These medians follow whichever modes still carry the heat, so more scattering can raise them.", "Branches are counted from the lowest at each wavevector.", "The phonons' mesh has 245 wavevectors, and a listed mode's share of the heat is that of all its equivalent wavevectors together. The modes nearest Γ also stand for the longer waves that the mesh misses, so their shares, and those of the lowest frequencies, depend on the mesh.", "Tunnelling between branches is in the conductivity, and is left out of the shares of the heat and of the medians. Tunnelling isn't calculated again for any figure in grains, with one isotope or without four-phonon scattering.", "The grains' walls are taken to scatter every phonon.", "Wavevectors q are in the reciprocal axes of the conventional cell.", "The remaining notes are on the crystal's structure and ground state.", "In our tests on oxides, the gap in r²SCAN with a U missed measured ones by 0.5 eV on average, and was about as often too wide as too narrow.", "A U works against bonds between atoms of Mo or W, and favours moments in their place: in our tests with r²SCAN, it removed the pairs of MoO₂'s measured structure, and took the real La₂Mo₂O₇ from 9 to 67 meV per atom above the hull. This crystal has such bonds, so its energy above the hull is probably too high."], "values": {"conductivity_W_per_m_K": 4.8, "conductivity_by_axis_W_per_m_K": {"a": 5.5, "b": 5.5, "c": 3.4}, "isotopically_pure_conductivity_W_per_m_K": 4.9, "conductivity_in_100_nm_grains_W_per_m_K": 3.5, "lattice_thermal_diffusivity_mm2_per_s": 1.4, "isochoric_heat_capacity_MJ_per_m3_K": 3.46, "heat_carriers": {"median_free_path_nm": 30, "median_speed_km_per_s": 3.6, "median_lifetime_ps": 6.5, "percent_of_heat_capacity_that_carries_half_the_heat": 0.49}, "frequency_below_which_heat_is_carried_cm-1": {"50%": 70, "90%": 135}, "percent_of_heat_by_frequency_cm-1": {"0 to 50": 26, "50 to 100": 54, "100 to 150": 11, "150 to 200": 2, "200 to 250": 1, "250 to 300": 0, "over 300": 5}, "percent_of_heat_by_branch": {"1": 21, "2": 28, "3": 19, "4": 13, "5": 6, "6": 1, "7 to 78": 11}, "modes_that_carry_the_most_heat": [{"branch": 3, "at": "q = (1/7, 0, 0)", "equivalent_wavevectors": 6, "frequency_cm-1": 71, "speed_km_per_s": 7.1, "lifetime_ps": 14, "percent_of_heat": 11.6}, {"branch": 4, "at": "q = (1/7, 0, 1/5)", "equivalent_wavevectors": 12, "frequency_cm-1": 78, "speed_km_per_s": 6.6, "lifetime_ps": 6.3, "percent_of_heat": 7.1}, {"branch": 2, "at": "q = (1/7, 0, 0)", "equivalent_wavevectors": 6, "frequency_cm-1": 38, "speed_km_per_s": 3.9, "lifetime_ps": 28, "percent_of_heat": 7.0}, {"branch": 1, "at": "q = (1/7, 0, 1/5)", "equivalent_wavevectors": 12, "frequency_cm-1": 41, "speed_km_per_s": 3.6, "lifetime_ps": 19, "percent_of_heat": 6.8}, {"branch": 2, "at": "q = (1/7, 0, 1/5)", "equivalent_wavevectors": 12, "frequency_cm-1": 42, "speed_km_per_s": 3.7, "lifetime_ps": 15, "percent_of_heat": 5.1}, {"branch": 3, "at": "q = (0, 0, 1/5)", "equivalent_wavevectors": 2, "frequency_cm-1": 43, "speed_km_per_s": 6.2, "lifetime_ps": 27, "percent_of_heat": 4.0}, {"branch": 2, "at": "q = (1/7, 0, 2/5)", "equivalent_wavevectors": 12, "frequency_cm-1": 60, "speed_km_per_s": 3.4, "lifetime_ps": 15, "percent_of_heat": 3.6}, {"branch": 2, "at": "q = (1/7, 1/7, 1/5)", "equivalent_wavevectors": 12, "frequency_cm-1": 69, "speed_km_per_s": 3.8, "lifetime_ps": 8.1, "percent_of_heat": 2.4}], "heat_capacity_weighted_anharmonic_linewidth_percent_of_frequency": 2.9, "cubic_forces_at_classical_thermal_displacements_percent_of_harmonic": 18, "four_phonon_percent_of_heat_carrying_phonons_scattering": 8, "tunnelling_percent_of_conductivity": 11}, "structure": {"cell": {"a": 5.773, "c": 9.91}, "sites": [["Zn", "2b", "1/3", "2/3", 0], ["Zn", "2b", "1/3", "2/3", 0.4318], ["Mo", "6c", 0.1454, 0.8546, 0.6982], ["O", "2a", 0, 0, 0.0554], ["O", "2b", "1/3", "2/3", 0.8039], ["O", "6c", 0.1669, 0.8331, 0.3146], ["O", "6c", 0.4882, 0.5118, 0.5831]], "relaxed_in": "r²SCAN+U (U = 2.7 eV on Mo)", "starting_structure": "a measured one from the Crystallography Open Database"}, "ground_state": {"method": "r²SCAN+U", "program": "dft", "energy_above_hull_meV_per_atom": 94, "magnetic_order": "none"}, "notes_on_the_results": {"notes": ["The conductivity would be 8% higher without four-phonon scattering, and unchanged in the relaxation-time approximation.", "Our own correction for the longest sound waves, which phono3py's mesh samples poorly, gives 17% of the conductivity.", "A separate calculation of its harmonic spectrum, by frozen waves, found no imaginary mode at its own wavevectors."]}, "run_times": {"this_property": ["Drawing of randomly displaced supercells: 3 s on 4 vCPUs (Intel Xeon).", "r²SCAN+U single point, 58 runs: from 12 s (78 atoms, 6 k-points) to 46 s (130 atoms, 6 k-points) on 16 vCPUs (AMD EPYC), summing to 25 min.", "r²SCAN+U DFPT permittivity and Born charges with their ground state (26 atoms, 75 k-points, 144-point k-mesh for the field's response in a reduced basis): 5.2 min on 16 vCPUs (AMD EPYC).", "phono3py and FourPhonon, phonon Boltzmann transport with three-phonon scattering and randomly sampled four-phonon processes, after a fit of force constants to given forces (26 atoms, 245 three-phonon q-points): 4.2 min on 16 vCPUs (Intel Xeon).", "Together these used 9.3 vCPU-hours."]}}